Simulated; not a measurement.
{"property": "capture of carriers at a defect's level", "host": "α-quartz SiO₂", "formula": "SiO2", "space_group": "P3_221", "defect": "C on a site of Si next to an interstitial Na", "symbol": "C_Si–Na_i", "level": "(+1/0)", "series": ["Capture at the levels of C_Si–Na_i in α-quartz SiO₂", "Capture at the (+1/0) level of C_Si in α-quartz SiO₂, alone and with a neighbouring defect", "Capture at the (+1/0) level of Na_i in α-quartz SiO₂, alone and with a neighbouring defect"], "method": "Every value is calculated by DFT, and not measured, in our plane-wave PAW DFT code. Each is under its method's name: the screened hybrid HSE06; DD-r²SCAN, which is r²SCAN with a share of 1/ε∞ = 0.417 of unscreened exact exchange; the middle-range hybrid HISS; or plain r²SCAN, whose gap is too narrow. The cell has 144 sites, on r²SCAN's lattice, with one mean-value k-point and smooth cutoffs centred on 510 eV (HSE06 and HISS) and 540 eV (DD-r²SCAN and r²SCAN). Each charge's start came from a search of many sites, shapes and spins in r²SCAN and HSE06, on an earlier build. HSE06 relaxed those starts. To find two states that a downhill path joins, one charge's structure is then given the other charge and relaxed. Each method relaxed both states at those spins, and followed each along the line through the minima, with closed shells kept unpolarised. Lower electronic states were searched for at both minima's structures, and not at the other points. The points take a looser SCF tolerance than the default, which moved a test's energy by under 0.2 meV. Where the carrier leaves its orbital on the defect, the difference of the two curves is extended as a straight line. Levels have Kumagai and Oba's correction (Phys. Rev. B 89, 195205), and count from that method's own band edges. The ions beyond the cell are added, as a second vibration that a point charge displaces, to the relaxation energies, Huang–Rhys factors, light, barriers and cross-sections. Cross-sections follow Alkauskas, Yan and Van de Walle (Phys. Rev. B 90, 075202), on each method's anharmonic curves. All take HSE06's electron–phonon coupling with the bands within 26 meV of the edge, uncorrected for the cell's charge, and a point charge's Sommerfeld factor at HSE06's harmonic mean mass. That analysis is by our own code. There is no spin–orbit coupling, dispersion term, vibrational entropy or narrowing of the gap by vibrations.", "lab_check": {"result": "This kind missed most of the marks that were set before it was compared with measurements. Only its levels passed. The figures are HSE06's, mostly for Si, Ge and GaN, and no gate oxide or silicon nitride was checked.", "levels": "Passed in HSE06 and DD-r²SCAN, and missed in the other two. 55 of 57 were found, and missed by 0.13 eV on average (10% of the gap), and by up to 0.67. DD-r²SCAN's missed by 0.13, HISS's by 0.18 and r²SCAN's by 0.28. Differences within a host missed by 0.14 eV, which is 90% of their mean size, though those over 0.2 eV had the right sign in 93% of pairs. The only three in oxides (Ga₂O₃ and ZnO) were all about 0.4 eV too shallow (34 to 71% of their depth). HSE06's gaps of GaN and AlN are 8% too narrow, and the other hybrids' 5 to 16% too wide. Oxides' gaps may be further off.", "relaxation_energies": "Missed. 20 were too large by 0.17 eV on average (53% of the measured mean), as an offset and not a factor, and the other hybrids' were larger still. In GaN about 0.07 eV of that comes from how the measured ones are defined. Changes within a host were good to 28%, and those over 0.1 eV had the right sign in 96% of pairs. Ten phonon energies were 37% too low, largely as they leave out the ions beyond the cell.", "light": "Missed. All 16 energies were too low, by 0.45 eV on average (17%; DD-r²SCAN's missed by 12% and HISS's by 11%) and by up to 1.3 in ZnO, though changes over 0.2 eV within a host all had the right sign. Ten widths in GaN were within 11% on average, but their order was unreliable.", "cross_sections": "Missed badly. 30 of 44 got a value. The 16 that release under three times their relaxation energy were off by a median factor of 10, and by up to 10⁵. The other 14 were off by a median factor of about 6,000, and by up to 10¹⁰ or more, nearly all too low, as were all 7 at attractive centres.", "barriers": "Missed. The cross-sections' own had a value for only 11, which missed by 0.02 eV on average, or as much as their size. Of the 16 classical barriers on the curves, 8 were under 0.1 eV, and the rest were 0.12 to 2.3 eV. So a high barrier or a small cross-section here doesn't show that the real capture is slow."}, "known_error": "A random sample, of 69 levels of 25 defects, was repeated in HSE06 in a cell about twice as large, at one k-point. In gaps over 2 eV the levels moved by 0.3% of the gap on average, the relaxation energies by 1.5% of their mean and the barriers by 5% of theirs. In narrower gaps those were 1.3%, 7% and 27%, the last mostly in a few cases. Cross-sections typically moved under twofold, but at worst by over 10⁵ (in Ge). By the later, fuller set of those repeats, about one in nine distances between the minima, and one in seven Huang–Rhys factors, moved by 10% or more. Searching 26 crossings in all coordinates changed their barriers by about 20% of their mean, and lowered 5 by over 0.1 eV. In a small cell, VASP's HSE06 repeated 172 sums of the two relaxation energies to 0.3% of their mean in the wider gaps, and to 0.5% in the narrower. In one more it ended in another electronic state, and was 55% higher. A barrier that rests on an extended curve is rough. Searching 61 defects again, with three times the random moves, found a lower state at 7 of their 183 stable charges (4%).", "definitions": "Q is the mass-weighted distance along the straight line from the higher charge's minimum (x = 0) to the lower's (x = 1). A charge's relaxation energy is its energy at the other's structure above its own minimum. Its phonon energy is from the cell's curvature along Q about that minimum, and its Huang–Rhys factor counts the phonons in its relaxation. A barrier on the curves is the least classical energy at which the two states meet, with the carrier at its band's edge. Tunnelling or a crossing off the line can make a real activation energy far lower, and a repulsive centre's field adds to it. Marcus's is (released − λ)²/4λ, for the mean relaxation energy λ, where the two are within twofold. A capture is inverted if it releases more than the final charge's relaxation energy. Light's energies are vertical ones, between the level and that band's edge. They're given where they lie in the gap and both charges keep the carrier on the defect, and don't show that it glows. A width is at half height, for a Gaussian. It takes one vibration along the line for all those in the cell, and so is narrower than they would give wherever soft and stiff ones both take part. A cross-section is for direct capture by many phonons alone, into one final structure, and is the coefficient over √(3kT/m), with the density-of-states mass. It leaves out capture through excited or hydrogen-like states, other vibrations, Auger capture and light, so a real one can be far larger. The carrier is taken to be in its band, though many oxides trap holes by themselves. A host's atom between the sites, with an empty site beside it, has sometimes just swung aside by about 1 Å, with its bonds whole. A small v is a vacancy.", "notes_with_values_in_HSE06_unless_they_name_another_method": ["Some of these results are doubtful; see the notes after them."], "band_gap_eV": {"HSE06": 7.82, "DD-r²SCAN": 10.58, "HISS": 8.97, "r²SCAN": 6.61}, "level_above_valence_band_eV": {"HSE06": 5.77, "DD-r²SCAN": 7.35, "HISS": 6.5, "r²SCAN": 4.7}, "distance_between_the_minima_u½Å": {"HSE06": 8.19, "DD-r²SCAN": 8.38, "HISS": 8.27, "r²SCAN": 8.12}, "longest_move_of_an_atom_Å": {"HSE06": 0.96, "DD-r²SCAN": 0.96, "HISS": 0.96, "r²SCAN": 0.96}, "part_of_each_relaxation_energy_from_ions_beyond_the_cell_eV": 0.33, "states": [{"charge": 1, "net_spin_μB": 0, "structure_in_HSE06": "One Na lies between the sites, with 6 O at 2.17 to 2.49 Å and 1 C at 2.72 Å. One C lies 0.30 Å from a 4-fold site of Si, with 4 O at 1.35 to 1.42 Å. Those two atoms are 2.72 Å apart.", "relaxation_energy_eV": {"HSE06": 3.51, "DD-r²SCAN": 3.75, "HISS": 3.73, "r²SCAN": 3.27}, "phonon_energy_meV": {"HSE06": 69, "DD-r²SCAN": 70, "HISS": 71, "r²SCAN": 65}, "Huang_Rhys_factor": {"HSE06": 49.0, "DD-r²SCAN": 52.0, "HISS": 51.0, "r²SCAN": 48.0}}, {"charge": 0, "net_spin_μB": 1, "structure_in_HSE06": "One Na lies between the sites, with 6 O at 2.09 to 2.78 Å. One C lies between the sites, with 3 O at 1.32 to 1.38 Å. A 4-fold site of Si is empty, 1.97 Å from the Na and 1.10 Å from the C. Those two atoms are 2.92 Å apart.", "relaxation_is_a_rough_one_from_an_extended_curve_in": "HSE06, DD-r²SCAN, HISS and r²SCAN", "relaxation_energy_eV": {"HSE06": 3.55, "DD-r²SCAN": 4.74, "HISS": 4.59, "r²SCAN": 3.33}, "phonon_energy_meV": {"HSE06": 32, "DD-r²SCAN": 33, "HISS": 33, "r²SCAN": 32}, "Huang_Rhys_factor": {"HSE06": 100.0, "DD-r²SCAN": 140.0, "HISS": 130.0, "r²SCAN": 96.0}}], "electron_capture": {"reaction": "C_Si–Na_i(+1) + e⁻ → C_Si–Na_i(0)", "centre": "attractive", "energy_released_eV": {"HSE06": 2.05, "DD-r²SCAN": 3.23, "HISS": 2.47, "r²SCAN": 1.91}, "barrier_rests_on_an_extended_curve_in": "HSE06, DD-r²SCAN, HISS and r²SCAN", "barrier_on_the_curves_eV": {"HSE06": "0.2 to 0.5, by where the extension begins", "DD-r²SCAN": "0.0 to 0.3, by where the extension begins", "HISS": "0.3 to 0.5, by where the extension begins"}, "Marcus's_barrier_eV": {"HSE06": 0.15, "DD-r²SCAN": 0.06, "HISS": 0.17, "r²SCAN": 0.15}, "absorbed_light_that_frees_the_carrier_eV": {"HSE06": 5.56, "DD-r²SCAN": 6.99, "HISS": 6.2, "r²SCAN": 5.18}, "doubts_on_the_cross_section": "The coupling along the line is very weak, as it is where symmetry forbids it, so other vibrations, or a band just past the edge, may carry the capture. An attractive centre often captures much faster through its hydrogen-like states.", "direct_multiphonon_cross_section_at_300_K_cm²": {"r²SCAN": 1e-20}, "in_HSE06": {"coupling_eV_per_u½Å": 0.0037, "coupling_taken_at": "C_Si–Na_i(0)", "Sommerfeld_factor_at_300_K": 25.0}}, "hole_capture": {"reaction": "C_Si–Na_i(0) + h⁺ → C_Si–Na_i(+1)", "centre": "neutral", "energy_released_eV": {"HSE06": 5.77, "DD-r²SCAN": 7.35, "HISS": 6.5, "r²SCAN": 4.7}, "Marcus's_barrier_eV": {"HSE06": 0.36, "DD-r²SCAN": 0.57, "HISS": 0.33, "r²SCAN": 0.15}, "emitted_light_eV": {"HSE06": 2.26, "DD-r²SCAN": 3.59, "HISS": 2.77, "r²SCAN": 1.43}, "its_width_at_0_K_eV": {"HSE06": 0.7, "DD-r²SCAN": 0.74, "HISS": 0.73, "r²SCAN": 0.65}, "doubts_on_the_cross_section": "In r²SCAN the curves cross close to the minimum at which the coupling was taken, where a coupling that is linear in the move vanishes, so the cross-section may be off tenfold or more, mostly by being too small.", "direct_multiphonon_cross_section_at_300_K_cm²": {"HSE06": 3.7e-23, "DD-r²SCAN": "under 1e-24", "HISS": "under 1e-24", "r²SCAN": 1.2e-19}, "in_HSE06": {"coupling_eV_per_u½Å": 0.016, "coupling_taken_at": "C_Si–Na_i(0)", "Sommerfeld_factor_at_300_K": 1.0, "coefficient_at_300_K_cm³_per_s": 2.1e-16, "cross_section_cm²": {"150 K": 5.3e-24, "450 K": 2.9e-22}, "its_activation_energy_near_300_K_eV": 0.11}}, "agreement_between_methods": {"the_level_lies": {"in the gap's upper half": "HSE06, DD-r²SCAN, HISS and r²SCAN"}, "the_electron's_capture_is": {"not inverted": "HSE06, DD-r²SCAN, HISS and r²SCAN"}, "the_hole's_capture_is": {"inverted": "HSE06, DD-r²SCAN, HISS and r²SCAN"}, "range_of_λ_among_the_hybrids_as_percent_of_its_mean": 18}, "atoms_in_HSE06": {"orbital_that_takes_the_carrier": "By Löwdin's projections at x = 0.44 and one k-point, which can make like atoms differ, it has 57% on C1 (mostly p), 8% on O1 (mostly p), 8% on O4 (mostly p) and 7% on O2 (mostly p), and 0% on the half of the atoms that is furthest from the defect.", "bonds_and_near_distances_that_change_most_Å_from_+1_to_0": ["C1–O4 1.418 → 2.957", "O2–Na1 3.400 → 2.782", "O6–Na1 2.432 → 2.913", "O5–Na1 2.183 → 2.367", "O7–Na1 2.486 → 2.635", "Si1–O4 1.658 → 1.546"], "columns": "atom | place at x = 0, in Å from the defect's middle | move to x = 1, in Å | moments at x = 0 and 1, in μB | Bader charges likewise", "nearest_atoms": ["O1 | 2.12 0.45 -1.36 | 0.16 -0.09 -0.05 | 0.00 0.12 | -1.42 -1.47", "O2 | 2.04 -0.49 0.68 | -0.11 -0.22 -0.11 | 0.00 0.10 | -1.42 -1.42", "O3 | 0.39 -0.91 -0.85 | 0.11 -0.14 -0.32 | 0.00 0.10 | -1.42 -1.43", "O4 | 0.52 1.10 0.14 | -0.33 0.58 -0.12 | 0.00 0.00 | -1.43 -1.62", "O5 | -3.27 -0.89 0.79 | 0.24 0.10 0.03 | 0.00 0.00 | -1.68 -1.68", "O6 | -3.00 0.63 -1.26 | 0.05 0.01 -0.06 | 0.00 0.00 | -1.68 -1.68", "O7 | -1.01 1.56 2.24 | 0.00 0.11 0.15 | 0.00 0.00 | -1.68 -1.69", "Si1 | 0.22 2.19 1.34 | -0.18 0.27 0.00 | 0.00 0.00 | 3.34 3.31", "O8 | -0.33 3.53 0.66 | -0.31 0.40 0.39 | 0.00 0.00 | -1.67 -1.68"]}, "curves_in_HSE06": {"columns": "x | Q in u½Å | the cell's energy in eV above its own minimum, of C_Si–Na_i(+1) | of C_Si–Na_i(0). Brackets mark a point that the curve leaves out, as one charge's electrons are changing their state there or before it, and a dash one that wasn't obtained.", "points": ["-0.22 | -1.76 | 2.676 | (4.524)", "-0.17 | -1.42 | 1.451 | (3.311)", "-0.12 | -1.02 | 0.614 | (2.485)", "-0.10 | -0.85 | 0.390 | (2.265)", "0.00 | 0.00 | 0.000 | (1.888)", "0.11 | 0.91 | 0.203 | (2.093)", "0.22 | 1.82 | 0.551 | (2.258)", "0.33 | 2.73 | 0.868 | 1.748", "0.44 | 3.64 | 1.125 | 1.334", "0.56 | 4.55 | 1.355 | 1.003", "0.67 | 5.46 | 1.619 | 0.675", "0.78 | 6.37 | 1.981 | 0.351", "0.89 | 7.28 | 2.491 | 0.099", "1.00 | 8.19 | 3.174 | 0.000", "1.14 | 9.30 | 4.240 | 0.174", "1.25 | 10.23 | 5.324 | 0.611", "1.37 | 11.24 | 6.684 | 1.399", "1.50 | 12.33 | 8.312 | 2.587"]}, "host_crystal": {"primitive_cell_Å": ["4.9192 0.0000 0.0000", "-2.4596 4.2602 0.0000", "0.0000 0.0000 5.4160"], "supercell_matrix": [[-2, 1, 0], [-2, -3, 0], [2, 1, 2]], "nearest_image_Å": 13, "means_over_directions_in_r²SCAN": {"optical_permittivity": 2.4, "static_permittivity": 4.5, "mean_longitudinal_optical_phonon_meV": 124}, "masses_of_one_band_and_valley_in_HSE06": {"electron": {"density_of_states": 0.49, "harmonic_mean": 0.49}, "hole": {"density_of_states": 4.2, "harmonic_mean": 3.0}}}, "notes_on_the_results": {"notes_with_values_in_HSE06_unless_they_name_another_method": ["In C_Si–Na_i(0), C has left its site.", "When the lowest C_Si–Na_i(+1) was given an electron, a carrier stayed spread over the cell as it relaxed.", "In HSE06, DD-r²SCAN, HISS and r²SCAN an atom moves by over 0.6 Å, so one straight vibration describes the change only roughly.", "A level that involves a strongly relaxed state can depend on the cell. "]}, "run_times": ["HSE06 relaxation and search for lower electronic states in our DFT code, 4 runs (145 atoms): 22 to 31 s each on one H100.", "HSE06 in our DFT code: both charges' relaxations, the points of both curves, and the searches for lower electronic states (145 atoms): 155 s on one H100.", "HSE06 relaxation of the perfect supercell, and band edges in the primitive cell, in our DFT code (144 atoms): 15 s on one H200.", "HSE06 electron–phonon couplings with the band edges in our DFT code (145 atoms): 76 s on one H100.", "DD-r²SCAN in our DFT code: both charges' relaxations, the points of both curves, and the searches for lower electronic states (145 atoms): 223 s on one H100.", "DD-r²SCAN relaxation of the perfect supercell, and band edges in the primitive cell, in our DFT code (144 atoms): 14 s on one H200.", "HISS in our DFT code: both charges' relaxations, the points of both curves, and the searches for lower electronic states (145 atoms): 209 s on one H100.", "HISS relaxation of the perfect supercell, and band edges in the primitive cell, in our DFT code (144 atoms): 24 s on one H200.", "r²SCAN in our DFT code: both charges' relaxations, the points of both curves, and the searches for lower electronic states (145 atoms): 940 s on 32 vCPUs (AMD EPYC 9755).", "r²SCAN relaxation of the perfect supercell, and band edges in the primitive cell, in our DFT code (144 atoms): 10 s on 32 vCPUs (AMD EPYC)."]}